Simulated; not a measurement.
{"formula": "MgSiO3", "space_group": "Pnma", "property": "point defect", "of": {"defect": "Er on Mg's site"}, "method": {"name": "r²SCAN supercell at one k-point, searched from several starting structures in PBEsol, corrected for its size, and set against HSE06's band edges, with the 4f electrons of Er held in the core, as many as Er³⁺ has", "program": "VASP 6.6.1, with our DFT code for the band edges and the permittivity, and pydefect 0.10.1 for the correction", "known_error": "This sort of defect wasn't checked systematically, but donors' levels deeper than 0.1 eV were 0.4 eV from measured ones on average, and anion vacancies' 0.6 eV; any level at which the 4f shell of Er gains or loses an electron is missing, and so is any charge that needs one; formation energies were 0.5 eV off for Schottky and Frenkel pairs, nearly all in halides, and a like calculation of neutral oxygen vacancies was 0.8 eV off."}, "notes": ["Charges from +1 to −1 were calculated, in a supercell of 80 atoms whose images lie 9.5 Å apart. There, at one mean-value k-point, away from Γ, VASP relaxed eleven defect structures with PBEsol, and then, with r²SCAN, the best at each charge that the defect held. A relaxation stops, often at its first step in the second functional, once it is predicted to gain under 4 meV more in the first or 8 meV in the second, and that gain is counted. One that runs out of steps may have up to 50 meV left. The size correction (after Kumagai and Oba) uses a static permittivity of 13 to 24 by axis.", "The remaining notes are on the crystal's structure and ground state.", "The measured crystal that matches it was made under high pressure, and may be only metastable at normal pressure.", "A real form can lie above another if it is made at high pressure or temperature. DFT can also misrank two forms, as r²SCAN puts rutile above anatase, and hcp Co above bcc.", "The gap in r²SCAN is typically 20 to 30% too narrow, by our tests."], "caution": "Some of these results are doubtful; see the notes after them.", "structure": {"cell": {"a": 4.933, "b": 6.899, "c": 4.774}, "sites": [["Mg", "4c", 0.0576, 0.25, 0.4849], ["Si", "4a", 0, 0, 0], ["O", "4c", 0.466, 0.25, 0.6034], ["O", "8d", 0.2015, 0.5534, 0.6965]], "relaxed_in": "r²SCAN", "starting_structure": "a measured one from the Crystallography Open Database"}, "values": {"host_band_gap_eV": 7.93, "stable_charges": [1, 0], "further_charges_may_be_stable": true, "transition_levels": [{"charges": "+1/0", "above_valence_band_eV": null, "below_conduction_band_eV": null}], "formation_energy_with_fermi_level_at_valence_band_top_eV": {"+1": -3.34, "0": null, "-1": 11.72}, "formation_energy_with_fermi_level_in_mid_gap_eV": 0.63, "growth_for_these_energies": {"favours_the_defect": "most", "chemical_potentials_from_elements_at_0_K_eV": {"Er": -3.64, "Mg": -1.71}, "in_equilibrium_with": ["the phases into which the crystal would decompose, in its place", "elemental Si", "solid SiO₂ from the Materials Project", "solid Mg₂SiO₄ from the Materials Project", "solid Er₂Si₂O₇ from the Materials Project"]}, "unpaired_electrons_outside_4f_shells": {"+1": 0, "0": 1}}, "ground_state": {"method": "r²SCAN", "program": "our DFT code", "energy_above_hull_meV_per_atom": 201, "magnetic_order": "none"}, "notes_on_the_results": {"notes": ["Aligned by the mean electrostatic potential, HSE06's valence-band top lies 0.93 eV below r²SCAN's, and its conduction-band bottom 0.14 eV above r²SCAN's, whose gap is 6.87 eV with the supercell's settings. Unless it is said below, a deep level stays put while those edges move, so its depth changes by that edge's shift.", "It isn't known whether the defect can turn negative.", "At a charge of +1, it has 8 O at 2.13 to 2.39 Å, where Mg had 8 O at 2.02 to 2.43 Å. At a charge of 0 the defect has the localised electron. 37% of its orbital is on one Si, with 34% in all on three O and 8% on one Er nearby. The Si's 6 bonds to O, of 1.76 to 1.83 Å, change by between −0.05 and +0.33 Å.", "At a charge of −1 it or the atoms near it can rearrange, but the best such structure that was found misses being stable by 0.14 eV where it comes nearest: it has 7 O at 2.09 to 2.39 Å, where Mg had 8 O at 2.02 to 2.43 Å (of which 1 O is now 2.74 Å away), and lies 0.4 Å off the site.", "These energies put the crystal 194 meV per atom above its competing phases of other formulas, so it is taken as level with them, which narrows the chemical potentials' range or fixes them.", "The following capture's numbers are only for information, and aren't settled, since the energy of one of its two charges isn't. At a charge of 0 the defect can capture a hole from the valence-band top, which frees 6.98 eV. The atoms then move, by 3.9 amu^½ Å in mass-weighted distance, and give 2.79 eV to phonons, so the emission peaks at 4.19 eV. Of that relaxation, 0.51 eV is the correction for the cell's size, mostly for the ions' polarisation beyond it. The motion and its forces are only those within the cell. By the forces that set off that motion, the phonons' mean energy is 67 meV, and so the Huang–Rhys factor is 42. That makes the band 1.02 eV wide at half its height in the cold, and 1.10 eV at 300 K. The two states' parabolas cross 1.6 eV up, which is the classical barrier to capture without light. Any error in HSE06's gap passes into these energies.", "The 4f electrons of Er are held in the core, so any band edge, level or trapping that they would bring is left out. At a charge of −1 the extra electrons spread widely from each of the search's usual starting structures that settled in PBEsol, whose conduction band lies too low. So four distorted starting structures were relaxed again at a k-point where that band lies 0.59 eV higher. The lowest structure that kept those electrons localised was relaxed in r²SCAN at the usual k-point, and kept them there too.", "At a charge of 0 the electron is loosely trapped. In our tests such ones came out up to 1.1 eV deeper than in HSE06, so that charge's energy and levels aren't settled.", "These numbers aren't settled, and are only for information. With the Fermi level at the valence-band top, the formation energy came out at 3.65 eV at a charge of 0. A localised carrier's energy is from an orbital of the distorted cell without it, and moves with its band edge from r²SCAN to HSE06. Counted from the valence-band top, the runs put the level (+1/0) at 6.98 eV.", "O₂ is taken as no richer than at 1000 K and 1 bar, and all else is at 0 K. With the Fermi level less than 3.34 eV above the valence-band top its energy is below zero, so it would form until it had pushed the Fermi level back. No growth is in equilibrium with so unstable a crystal. Its own atoms' chemical potentials are on average 0.19 eV higher than those that are used, and one element's may be many times that, which would shift the formation energies, but not the levels.", "Only the nearest neighbours are listed, so longer bonds may be left out. HSE06 often makes so wide a gap too narrow, by a few tenths of an eV or, in the widest, by over 2 eV, so levels may lie further from one edge or both than is given, and one just inside the true gap may be missed. The edges' error also passes into the formation energies of charged states, and of those with a shallow or localised carrier.", "The remaining notes are on the crystal's structure and ground state.", "The crystal lies 201 meV per atom above another structure of this formula, a measured one (COD 1548551) in space group P2_1/c."]}, "run_times": {"this_property": ["Our DFT code, r²SCAN single point (20 atoms, 72 k-points): 11 s on 4 vCPUs (Intel Xeon).", "Our DFT code, HSE06 single point with band energies (20 atoms, 32 k-points, bands at 1 k-point): 34 s on 16 vCPUs (Intel Xeon).", "Our DFT code, r²SCAN single point with band energies (20 atoms, 108 k-points, bands at 4 k-points): 12 s on 4 vCPUs (Intel Xeon).", "Our DFT code, r²SCAN DFPT Γ-point phonons, permittivity and Born charges with their ground state (20 atoms, 72 k-points, further k-points of its own for the field's response): 28 s on 16 vCPUs (AMD EPYC).", "pydefect, finite-size charge corrections, 19 runs: 2 to 3 s each on 4 vCPUs, summing to 41 s.", "Its runs, timed or not, include those on the perfect crystal, and any on an element, but not those behind its hull of competing phases."]}}